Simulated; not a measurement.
{"material": "amorphous In₅₃Sn₃₂Al₁₅ oxide", "family": "amorphous oxide semiconductors", "design": {"base": "In", "second": "Sn", "second_percent": 32, "third": "Al", "third_percent": 15, "fourth": null, "fourth_percent": 0}, "nominal_atomic_percent": {"Al": 5.64, "In": 19.92, "O": 62.41, "Sn": 12.03}, "method": "The learned potential PET-MAD-S 1.6 cooled 6 melts of about 100 atoms (starting temperature 3500 to 4000 K) at 77 to 89 K/ps, with its pressure corrected to DFT's, to 45% of their starting temperature, and then to 300 K in a few ps. r²SCAN+rVV10 then relaxed each glass's atoms and volume at 0 K. Springs kept the hot anions from pairing. So fast a quench leaves more disorder than a real glass has, and the composition may really crystallise or unmix. VASP then calculated the cells in r²SCAN+rVV10 at one k-point, without spin. A cell counts as relaxed if no force is over 0.15 eV/Å. A learned potential proposes how the ions follow a strain or a field, and directions in which it slides are pinned. That can leave one cell's modulus a fifth too high. The moduli are Voigt's averages, an upper bound. Neighbours are counted within 1.32 times the cation's usual distance to its three nearest anions, and their means are over the cations. The mean bond length averages each kind of bond's median. The formation energy is from the elements' crystals and molecules, whose runs had their own cutoff and k-meshes, with no correction. The electrons' responses are plain r²SCAN's. ε∞ is from our DFT code, by perturbation theory on a 3×3×3 mesh, with the cells as VASP had relaxed them. The ions' part of κ is VASP's, with Born charges from a finite field at one k-point. The spectrum is VASP's, of independent electrons on a 3×3×3 mesh, with the empty bands raised by HSE06's shift. Tauc's line is fitted where α is 30,000 to 200,000 per cm, and no gap is given where it ends well below the cells' lowest transitions. The index is at 633 nm, from our DFT code's ε∞, with that spectrum's dispersion.", "check_against_measurements": {"summary": "Against measurements on dense films and bulk glasses of oxides and oxynitrides, this method's mean error, and its root-mean-square error in a change, were: density 1% low and 5% (45 cases); Young's modulus 18% low and 21% (29 cases); index 1% high and 3% (34 cases); dielectric constant κ 3% low and 37% (76 cases); Tauc gap 13% low and 23% (31 cases, and 1 with no value). Over amorphous materials of all sorts, they were 1% high and 2% for 50 bond lengths, and 1% high and 13% for 53 coordination numbers. No formation energy or thermal conductivity was compared. Those cases had ε∞ from VASP's finite field at one k-point, so the index and κ with our DFT code's ε∞ haven't been compared with measurements.", "properties": {"density": {"bar": "met", "least_change_taken_as_resolved": "12%"}, "Young's modulus": {"bar": "missed, with an error in a change of 21% (23% among films), against a bar of 11% and 64% for predicting no change", "least_change_taken_as_resolved": "26%"}, "refractive index": {"bar": "missed, with an error in a change of 4.1% among films, against a bar of 3.5% and 19% for predicting no change", "least_change_taken_as_resolved": "7%"}, "dielectric constant κ": {"bar": "missed, with an error in a change of 37% (45% among films), against a bar of 15% and 90% for predicting no change", "least_change_taken_as_resolved": "57%"}, "mean bond length": {"bar": "missed, with an error in a change of 2.7% among films, against a bar of 2% and 22% for predicting no change", "least_change_taken_as_resolved": "4%"}, "mean coordination number": {"bar": "missed, with an error in a change of 13% (15% among films), against a bar of 10% and 69% for predicting no change", "least_change_taken_as_resolved": "17%"}}}, "density_g_per_cm3": {"mean": 6.36, "standard_error": 0.07, "cells": 6}, "youngs_modulus_gpa": {"mean": 118.857, "standard_error": 4.11, "cells": 6}, "refractive_index": {"mean": 2.087, "standard_error": 0.019, "cells": 4}, "static_dielectric_constant": {"mean": 14.608, "standard_error": 0.903, "cells": 4}, "mean_coordination": {"mean": 5.584, "standard_error": 0.076, "cells": 6}, "mean_bond_length_angstrom": {"mean": 2.083, "standard_error": 0.006, "cells": 6}, "formation_energy_ev_per_atom": {"mean": -1.979, "standard_error": 0.006, "cells": 6}, "reuss_lower_bound_on_youngs_modulus_gpa": 109.713, "neighbours": {"Al": {"O": {"number": 4.618, "median_distance_angstrom": 1.818}}, "In": {"O": {"number": 5.708, "median_distance_angstrom": 2.154}}, "O": {"Al": {"number": 0.419, "median_distance_angstrom": 1.818}, "In": {"number": 1.827, "median_distance_angstrom": 2.154}, "Sn": {"number": 1.12, "median_distance_angstrom": 2.067}}, "Sn": {"O": {"number": 5.833, "median_distance_angstrom": 2.067}}}, "notes_on_the_results": {"remarks": ["HSE06's highest filled and lowest empty levels at Γ, which may be a defect's, lie 2.28, 2.77, 2.22, 2.44 eV apart in the cells. It puts the six levels on each side of the gap 1.11 eV further apart, on average, than r²SCAN does.", "No Tauc gap is given, since the fitted line ends below the cells' lowest transitions.", "The cells' own indices are 2.106, 2.037, 2.124, 2.079, and those cells' mean density is 6.350 g/cm³."]}, "run_times": ["r²SCAN response to a field in our DFT code, 4 runs (96 to 101 atoms): 24 to 33 s each on one H100."]}